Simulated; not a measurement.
{"formula": "MgPa8S17", "space_group": "C2/m", "property": "band gap", "method": {"name": "HSE06, without phonons or spin–orbit coupling", "program": "dft", "known_error": "We have no test on such magnets, and in our tests on four magnetic dioxides of actinides HSE06 missed the measured gap by 0.3 eV on average."}, "notes": ["The least direct gap is taken within one spin.", "HSE06's band edges were sought on its k-mesh, at points where the ground state's bands lie at or near their edges, and where its own levels pointed to a narrower gap. So a place that symmetry doesn't fix is usually taken from those bands, and is only rough.", "HSE06 with spin–orbit coupling isn't set up here for magnets.", "Spin–orbit coupling, which is left out, splits a partly filled f shell, and may change this gap markedly.", "Coordinates of k are in the reciprocal axes of the conventional cell.", "The remaining notes are on the crystal's structure and ground state.", "Few compounds of Pa have been made, so a missing competing phase is likelier than usual.", "A partly filled 5f shell has several states in r²SCAN, and a calculation can end in one that is up to 0.1 eV per atom above the lowest, with another gap and another ranking of the magnetic orders.", "r²SCAN puts the filled 5f levels of protactinium too high and the empty ones too low, which can close a gap, and then makes its magnetic order unreliable.", "r²SCAN can give a metal moments that are too large, or that the real one lacks, and can choose the wrong order."], "caution": "The crystal's structure or ground state is in some doubt; see the notes after the results.", "values": {"band_gap_eV": 1.57, "gap_type": "indirect", "valence_top_at": "near k = (0.67, 0, −0.17)", "conduction_bottom_at": "zone-boundary point k = (0, 0, 0.5)", "least_direct_gap_eV": 1.61, "least_direct_gap_at": "zone-boundary point k = (0, 0, 0.5)", "band_gap_with_spin_orbit_eV": null}, "structure": {"cell": {"a": 13.432, "b": 8.471, "c": 10.581, "beta": 101.59}, "sites": [["Mg", "2a", 0, 0, 0], ["Pa", "4i", 0.2025, 0, 0.4587], ["Pa", "4i", 0.3183, 0, 0.9805], ["Pa", "8j", 0.0601, 0.2401, 0.7], ["S", "2c", 0, 0, 0.5], ["S", "4i", 0.0594, 0, 0.2326], ["S", "4i", 0.2137, 0, 0.7208], ["S", "4i", 0.3035, 0, 0.2485], ["S", "4i", 0.48, 0, 0.8324], ["S", "8j", 0.1273, 0.3047, 0.4663], ["S", "8j", 0.1359, 0.1925, 0.963]], "relaxed_in": "r²SCAN", "starting_structure": "a guess, made by putting other elements into another crystal's structure, and relaxing or resizing it with learned potentials"}, "ground_state": {"method": "r²SCAN", "program": "dft", "energy_above_hull_meV_per_atom": 0, "band_gap_eV": 0.0, "band_gap_with_spin_orbit_eV": 0.0, "magnetic_order": "ferromagnetic"}, "notes_on_the_results": {"notes": ["Both edges belong to the majority spin.", "The structure was relaxed as a metal's, since r²SCAN leaves it no gap.", "The remaining notes are on the crystal's structure and ground state.", "The ground state's moments on protactinium are the spins alone, without the orbital moments that spin–orbit coupling brings. The real moments on protactinium, and their order, may be quite different, or they may vanish.", "Spin–orbit coupling takes the ground state's density of states at the Fermi level from 0.33 to 0.61 per eV per atom. So large a change may come from a sharp peak, and is then unreliable."]}, "run_times": {"this_property": ["HSE06 single point with band energies, 2 runs (26 atoms, 30 k-points, bands at 9 k-points, spin-polarised): 35 min to 2.5 h each on 32 vCPUs (Intel Xeon).", "PBEsol+U single point, with its SCF unconverged, 2 runs (26 atoms, 9 k-points, spin-polarised): 12 to 19 min each on 4 vCPUs (Intel Xeon).", "PBEsol+U single point (26 atoms, 9 k-points, spin-polarised): 13 min on 16 vCPUs (Intel Xeon).", "PBEsol+U single point (26 atoms, 9 k-points, spin-polarised): 45 s on 4 vCPUs (Intel Xeon).", "PBEsol+U search for the lowest filling of the orbitals (26 atoms, 9 k-points, spin-polarised, light settings): 12 min on 16 vCPUs (Intel Xeon).", "Together these used 108 vCPU-hours."]}}